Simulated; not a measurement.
{"formula": "Ca4MgTe5", "space_group": "R-3m", "property": "spin–orbit splittings at the band edges", "method": {"name": "r²SCAN with spin–orbit coupling", "program": "dft", "known_error": "In our tests on 11 semiconductors with no atom heavier than tellurium, r²SCAN's split-off energies were typically 5% under the measured ones (in Carrier and Wei, arXiv:cond-mat/0403409), while its gaps are usually too narrow, and its spin splittings have had only one test against measurement (Sakano et al., arXiv:1205.3005)."}, "notes": ["The bands, and so the gap, were made self-consistent with spin–orbit coupling, with no atom moved.", "The crystal has an inversion, which with time reversal keeps every level twofold, so no band's spins are split.", "Coordinates of k are in the reciprocal axes of the conventional cell.", "The remaining notes are on the crystal's structure and ground state.", "The gap in r²SCAN+rVV10 is typically 20 to 30% too narrow, by our tests.", "With spin–orbit coupling a gap in r²SCAN+rVV10 is usually too narrow, so it needn't be nearer the real one than the gap without."], "structure": {"cell": {"a": 4.426, "c": 54.367}, "sites": [["Ca", "6c", 0, 0, 0.2008], ["Ca", "6c", 0, 0, 0.3978], ["Mg", "3a", 0, 0, 0], ["Te", "3b", 0, 0, 0.5], ["Te", "6c", 0, 0, 0.0985], ["Te", "6c", 0, 0, 0.3036]], "relaxed_in": "r²SCAN+rVV10", "starting_structure": "a calculated one from the Alexandria database"}, "values": {"r²SCAN_gap_without_the_coupling_eV": 1.94, "r²SCAN_gap_with_the_coupling_eV": 1.68, "valence_top_at": "Γ", "conduction_bottom_at": "zone-boundary point k = (0, 0.5, 1)", "valence_spin_splitting_meV": 0, "valence_spin_splitting_coefficient_α_eV_Å": 0, "conduction_spin_splitting_meV": 0, "conduction_spin_splitting_coefficient_α_eV_Å": 0}, "ground_state": {"method": "r²SCAN+rVV10", "program": "dft", "energy_above_hull_meV_per_atom": 18, "magnetic_order": "none"}, "notes_on_the_results": {"notes": ["Without the coupling, the valence edge at Γ has three levels within 54 meV. With it, the second pair of levels there lies 35 meV lower than the first, and the third 438 meV lower. The closest fit to one threefold level has a split-off energy of 418 meV. That doesn't count as a value, since without the coupling another level lies 397 meV lower, and the coupling here may be strong enough to mingle the two.", "Without the coupling, the conduction edge isn't a threefold level that lies clear of the other bands, so it gets no split-off energy."]}, "run_times": {"this_property": ["r²SCAN single point, 2 runs (10 atoms): 9 s (25 k-points) and 17 s (169 k-points) on 4 vCPUs (AMD EPYC).", "r²SCAN single point with band energies, 2 runs (10 atoms, 25 k-points): 10 s (bands at 9 k-points) and 17 s (bands at 36 k-points) on 4 vCPUs (AMD EPYC).", "r²SCAN+SOC single point with band energies (10 atoms, 25 k-points, with a search for the band edges over many further k-points): 14 s on 16 vCPUs (AMD EPYC).", "Together these used 7.3 vCPU-minutes."]}}